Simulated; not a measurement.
{"property": "binding of a point defect to a dislocation", "host": "GaAs", "host_structure": "zinc-blende", "dislocation": "90° Shockley partial", "burgers_vector": "1/6⟨112⟩, 2.31 Å long", "line": "⟨110⟩", "glide_plane": "{111}", "core": "As core", "form": "glide set, with the double-period reconstruction", "defect": "C in place of Ga", "series": ["Substitutes for Ga, and its vacancy, at the 90° Shockley partial (As core; double period) in GaAs, by defect", "C in place of Ga at the dislocations of GaAs, by dislocation"], "definition": "The defect's energy in the perfect crystal less that at its best place found at the core, each over the same cell without it, so that a positive value means attraction. The defect is defined by the atoms added and removed, and may take any shape. The main value has the Fermi level at the middle of each method's own gap, and on each side the charge that HSE06 makes stable there, among those found. The cores' own bands keep their filling. The guest has left its site and is bonded to Ga, as when it changes places with a neighbour, both at the core and in the perfect crystal. No start had the guest and that neighbour far apart, which may be lower still.", "cell": "A periodic cell of 576 atoms, 16.0 Å long along the line, has two straight dislocations of opposite sign, joined by a ribbon of intrinsic stacking fault. Each lies 20 Å from the nearest other, and the cell was strained to cancel its mean stress, except along the line. The two cores are chemically unlike, and can carry opposite charges, which shifts each one's electrostatic potential. One dislocation takes the defect.", "method": "Plane-wave PAW DFT in our DFT code, at 0 K, with no vibrations or spin–orbit coupling. Every run has a cutoff of 330 eV (the middle of its fade, and below the program's default for many elements), with our DFT code's larger frozen core for As, and Gaussian smearing of 0.01 eV. r²SCAN relaxed the structures, at its own lattice. The values in HSE06 and a dielectric-dependent r²SCAN hybrid (8.6% exact exchange, which is 1/ε∞ in r²SCAN) are single points on those. Each supercell's energy follows our DFT code's search for lower electronic states, magnetic ones included. The reference is a perfect supercell of 576 atoms with the same length along the line. Forces are under 0.02 eV/Å, at the k-point (¼, ¼, ¼). Charged cells have Kumagai and Oba's correction, with r²SCAN's static permittivity (a mean of 13.7), and the two cells are aligned by the potential at the atoms farthest from the cores. A charge counts only where our own test finds its carriers bound to the defect, and not spread through the cell or along a core. A carrier that only a hybrid's own relaxation would trap is missed.", "search": "At the core the learned potential PET-MAD made 65 relaxations, from unlike sites and from random leaps. At each charge of the main search another learned potential relaxed 45 starts. DFT relaxed 65 structures: the lowest of those and some sites picked for their strain or bonding, and at other charges its own lowest and some with a bond opened, and some in which the guest had changed places with a neighbour, on selected bonds only. The perfect crystal was searched likewise, with 17 in DFT, some from such a change of places.", "known_errors": "This kind of calculation missed its small check against measurements. In Si, r²SCAN binds neutral O 44% and neutral B 90% more strongly than measured, and neutral Au 53% more weakly, though measurements average over sites. A weaker check of sites, mostly against images of nitride alloys, passed with 9 of 10: in eight cases in GaN, AlN and diamond (four from one experiment) r²SCAN puts the solute on the observed side of the core, as its size alone would, and in GaN it picks the dislocation that gathers more Al, but not the one that gathers more Mg. Binding energies in other hosts, and the charge levels, are unchecked. In 15 repeats, a cell with 1.8 times the atoms changed r²SCAN's binding by 0.025 eV (3%) on average, and by up to 0.08 eV (20%) for a charged dopant in GaAs. In 5, a longer line changed it by 0.016 eV (1%) on average. In 29 random cases, two searches from different seeds, one twice as wide and neither with exchanges of atoms, gave main values within 0.05 eV in 25. For a vacancy and an interstitial in SiC they differed by 0.6 and 0.7 eV (19 and 66%). In 6 cases the energy at some charge differed by over 0.1 eV, so the other charges and the levels are less sure. On 67 bindings in 14 semiconductors, r²SCAN in VASP differed by 0.024 eV (2%) on average, and at most by 0.18 eV (43%), for Cu in InP. That leaves out five in which VASP ended in another spin state, and those in which it gave no value. In 58 tests of r²SCAN, PBEsol and RPBE on small cells, these settings gave forces within 0.5% of those at 600 eV with the default cores.", "doubts": ["A charged defect's binding here includes the electrostatic potential of a charged line, which depends on the distance to the other core, and in a real crystal on its screening."], "charge": {"at_the_core": -1, "in_the_perfect_crystal": 1}, "binding_energy_eV": {"r²SCAN": 1.58, "HSE06": 1.57, "dielectric-dependent r²SCAN hybrid": 1.64}, "agreement": "All find attraction. They span 0.07 eV, or 4% of their mean size.", "by_charge": {"+1": {"r²SCAN at the core": "1 As + 3 Ga at 1.97–2.10 Å, 0.0 μB", "r²SCAN in the perfect crystal": "1 As + 3 Ga at 2.01–2.11 Å, 0.0 μB", "binding_eV": {"r²SCAN": 0.67, "HSE06": 0.69}}, "0": {"r²SCAN at the core": "1 As + 3 Ga at 1.98–2.06 Å, 1.0 μB, and metastable, as freeing carriers to a band gains 0.34 eV", "r²SCAN in the perfect crystal": "1 As + 3 Ga at 2.06–2.08 Å, 1.0 μB"}, "−1": {"r²SCAN at the core": "3 Ga + 1 As at 1.99–2.04 Å, 0.0 μB", "r²SCAN in the perfect crystal": "3 Ga + 1 As at 2.04–2.06 Å, 0.0 μB", "binding_eV": {"r²SCAN": 1.87, "HSE06": 2.02}}, "−2": {"r²SCAN at the core": "3 Ga + 1 As at 1.99–2.04 Å, 1.0 μB, but not stable while the clean core is neutral, so the core itself may hold these carriers", "r²SCAN in the perfect crystal": "3 Ga + 1 As at 2.02–2.03 Å, 1.0 μB, and metastable, as freeing carriers to a band gains 0.58 eV"}, "−3": {"r²SCAN at the core": "3 Ga + 1 As at 1.98–2.05 Å, 0.0 μB, but not stable while the clean core is neutral, so the core itself may hold these carriers", "r²SCAN in the perfect crystal": "leaves electrons in a band"}}, "charge_levels": {"about": "Transitions between the charges that count, in eV above the perfect crystal's valence edge, so with no shallow, hydrogen-like ones. HSE06 has only the charges that r²SCAN makes stable, or nearly so, in or near its gap, at the core or in the crystal. The core's are given only within the window in which the clean core stays neutral, as judged by the clean array's bands and by opening a bond to trap two carriers. Here it's narrowed by a deeper trap, which separate runs found by relaxing a guest's charged form without the guest.", "r²SCAN": {"crystal's_gap": 0.96, "in_the_perfect_crystal": {"+1/0": 0.46, "0/−1": 0.79}, "window": [0.2, 0.51], "at_the_core": "none found", "binding_eV_with_the_Fermi_level_at_the_window's_ends": [1.02, 1.59]}, "HSE06": {"crystal's_gap": 1.36, "in_the_perfect_crystal": {"+1/0": 0.75, "0/−1": 1.06}, "window": [0.25, 0.78], "at_the_core": "none found", "binding_eV_with_the_Fermi_level_at_the_window's_ends": [0.71, 1.74]}}, "by_place": {"about": "r²SCAN's binding at each unlike place that it relaxed, with the charge +1 there and in the perfect crystal. It leaves out 6 where the defect didn't hold that charge or the other dislocation changed, which may be lower. In the crystal the guest has changed places with a neighbour, so a place where it has kept its site is omitted, unless that is the best. Where the guest has left its site, x and y are its own, and the volume is that site's.", "columns": ["x from the core's middle (Å)", "y", "the clean site's volume (% over the crystal's)", "nearest atoms", "binding (eV)"], "rows": [[-2.1, -3.8, -3.6, "1 As + 3 Ga at 1.97–2.10 Å", 0.67], [-2.0, -3.8, -0.6, "1 As + 3 Ga at 1.95–2.09 Å", 0.65], [1.3, -3.8, -2.9, "1 As + 3 Ga at 1.99–2.10 Å", 0.61]]}, "structures_in_r²SCAN": {"about": "Of the main states. Atoms are given in Å from the guest, with z along the line, and at the core y normal to {111}. The crystal's nearest neighbours are 2.45 Å apart. A Löwdin charge depends on its basis, and suits only a comparison of the two places.", "clean_core": {"period_ang": 8.02, "in_8.02_ang_of_line": {"rings_of_3_4_5_or_7_atoms": {"5": 4, "7": 8}, "atoms_without_their_four_usual_neighbours": {"As bonded to 1 As and 3 Ga": 4}}, "shortest_and_longest_bonds_ang": {"Ga–As": [2.39, 2.58], "As–As": [2.51, 2.51]}, "least_and_greatest_bond_angle_deg": [94, 133]}, "at_the_core": {"ang_from_the_core's_middle": 4.2, "side": "the extra half-plane's (compressed)", "clean_site's_Voronoi_volume_percent_over_the_crystal's": -0.6, "clean_site's_neighbours": {"As": 4}, "electron's_potential_energy_at_the_clean_site_over_the_far_atoms'_eV": -0.25, "nearest_atoms": "3 Ga + 1 As at 1.99–2.04 Å", "ang_off_its_site": 2.71, "host_atoms_that_moved_over_0.3_bonds": 1, "Lowdin_charge_e": -0.75, "moment_added_to_the_cell_muB": 0.0, "charge_correction_eV": 0.05, "shape": "The guest has left its site and is bonded to Ga, as when it changes places with a neighbour. The clean site is the one that it has left.", "atoms": ["C 0.00 0.00 0.00", "Ga -0.01 -1.99 -0.05", "As -0.84 0.96 1.54", "Ga 1.87 0.80 -0.08", "Ga -0.91 0.84 -1.62", "As -0.55 3.34 -1.24", "As 1.09 -2.98 1.92", "As -2.25 -2.97 -0.09", "As -3.23 0.22 1.87", "As 1.74 3.30 -0.29", "As 3.23 0.27 1.90", "As 1.09 -3.00 -2.01", "As 3.23 0.24 -2.06", "As -3.28 0.30 -2.04", "As -0.10 0.19 3.88", "As -0.08 0.19 -3.88"]}, "in_the_perfect_crystal": {"nearest_atoms": "1 As + 3 Ga at 2.01–2.11 Å", "ang_off_its_site": 2.38, "host_atoms_that_moved_over_0.3_bonds": 1, "Lowdin_charge_e": -0.68, "moment_added_to_the_cell_muB": 0.0, "charge_correction_eV": 0.06, "shape": "The guest has left its site and is bonded to Ga, as when it changes places with a neighbour.", "atoms": ["C 0.00 0.00 0.00", "As 0.00 -2.01 0.00", "Ga 1.98 0.74 0.00", "Ga -0.99 0.74 -1.72", "Ga -0.99 0.74 1.72", "As 1.14 -3.11 1.98", "As -2.28 -3.11 0.00", "As 1.14 -3.11 -1.98", "As -3.39 0.10 1.97", "As -3.39 0.10 -1.97", "As 3.40 0.11 1.95", "As 3.40 0.11 -1.96", "As -0.01 0.11 3.93", "As -0.01 0.11 -3.93", "As -1.12 3.24 1.95", "As -1.12 3.24 -1.95", "As 2.25 3.24 0.00"]}}, "run_times": ["r²SCAN relaxation of the host alone in the dipole's cell, with a search for lower electronic states, in our DFT code (576 atoms): 49 s on one H100.", "a search of a defect's sites and shapes, with the learned potential PET-MAD, 2 runs (576 atoms): 251 to 312 s each on 16 vCPUs (AMD EPYC).", "r²SCAN relaxation of the defect in the dipole's cell, with a search for lower electronic states, in our DFT code, 64 runs (576 atoms): 46 to 260 s each on one H100.", "relaxations with a learned potential, and not DFT, 10 runs (576 atoms): 2 to 12 s each on one shared H100.", "r²SCAN relaxation of the defect in the dipole's cell, with a search for lower electronic states, in our DFT code (576 atoms): 46 s on one H200.", "r²SCAN relaxation of the host after the guest has left, in the dipole's cell, with a search for lower electronic states, in our DFT code, 6 runs (576 atoms): 49 to 69 s each on one H100.", "HSE06 single point of the defect in the dipole's cell, with a search for lower electronic states, in our DFT code, 4 runs (576 atoms): 101 to 114 s each on one H100.", "HSE06 single point of the host alone in the dipole's cell, with a search for lower electronic states, in our DFT code (576 atoms): 87 s on one H200.", "r²SCAN relaxation of carriers that the clean core traps, in the dipole's cell, with a search for lower electronic states, in our DFT code, 2 runs (576 atoms): 57 to 72 s each on one H200.", "HSE06 single point of carriers that the clean core traps, in the dipole's cell, with a search for lower electronic states, in our DFT code (576 atoms): 92 s on one H200.", "dielectric-dependent r²SCAN hybrid single point of the defect in the dipole's cell, with a search for lower electronic states, in our DFT code (576 atoms): 132 s on one H100.", "dielectric-dependent r²SCAN hybrid single point of the host alone in the dipole's cell, with a search for lower electronic states, in our DFT code (576 atoms): 120 s on one H200.", "r²SCAN relaxation of the host alone in the perfect supercell, with a search for lower electronic states, in our DFT code (576 atoms): 41 s on one H100.", "r²SCAN relaxation of the defect in the perfect supercell, with a search for lower electronic states, in our DFT code, 7 runs (576 atoms): 44 to 136 s each on one H200.", "r²SCAN relaxation of the defect in the perfect supercell, with a search for lower electronic states, in our DFT code, 10 runs (576 atoms): 45 to 163 s each on one H100.", "HSE06 single point of the defect in the perfect supercell, with a search for lower electronic states, in our DFT code, 3 runs (576 atoms): 92 to 110 s each on one H100.", "HSE06 single point of the host alone in the perfect supercell, with a search for lower electronic states, in our DFT code (576 atoms): 87 s on one H200.", "dielectric-dependent r²SCAN hybrid single point of the defect in the perfect supercell, with a search for lower electronic states, in our DFT code (576 atoms): 124 s on one H100.", "dielectric-dependent r²SCAN hybrid single point of the host alone in the perfect supercell, with a search for lower electronic states, in our DFT code (576 atoms): 114 s on one H200."]}